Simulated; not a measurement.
{"formula": "Li6FeCl8", "space_group": "I4/mmm", "property": "band gap", "method": {"name": "HSE06, without phonons or spin–orbit coupling", "program": "dft", "known_error": "In our tests on 44 magnetic insulators of 3d metals, HSE06 missed the measured gap, mostly an edge of absorption, by 0.7 eV on average, and was usually too wide."}, "notes": ["Whether the gap is direct is judged in the zone of the magnetic cell, which is twice as large as the crystal's primitive cell and folds its bands.", "Excitations within a partly filled d shell can absorb light far below this gap.", "The remaining notes are on the crystal's structure and ground state.", "r²SCAN+U can choose the wrong magnetic order, or give one to a crystal that really has none.", "With a U, an order of the d orbitals can distort a crystal far more than it really does."], "structure": {"cell": {"a": 7.243, "c": 10.289}, "sites": [["Li", "4c", 0, 0.5, 0], ["Li", "8f", 0.25, 0.25, 0.25], ["Fe", "2a", 0, 0, 0], ["Cl", "4d", 0, 0.5, 0.25], ["Cl", "4e", 0, 0, 0.2433], ["Cl", "8h", 0.242, 0.242, 0]], "relaxed_in": "r²SCAN+U (U = 2.5 eV on Fe)", "starting_structure": "a calculated one from the Materials Project"}, "values": {"band_gap_eV": 3.93, "gap_type": "direct", "least_direct_gap_eV": 3.93, "sizes_of_the_largest_moments_within_atomic_spheres_μB": {"Fe": 3.62}}, "ground_state": {"method": "r²SCAN+U", "program": "dft", "energy_above_hull_meV_per_atom": 2, "band_gap_eV": 3.27, "magnetic_order": "antiferromagnetic"}, "notes_on_the_results": {"notes": ["The remaining notes are on the crystal's structure and ground state.", "The crystal's structure is within 0.1 Å of space group Fm-3m.", "The crystal's relaxation began in space group Fm-3m with 15 atoms in the primitive cell, and didn't keep that symmetry.", "The spins lie 7.2 Å or more apart and hardly couple, so they would be paramagnetic at all but the lowest temperatures."]}, "run_times": {"this_property": ["HSE06 single point with band energies (30 atoms, 16 k-points, bands at 3 k-points, spin-polarised): 1.8 min on 16 vCPUs (AMD EPYC)."]}}